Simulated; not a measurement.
{"formula": "Mg2OSe", "space_group": "Pmmn", "property": "point defect", "of": {"defect": "interstitial O"}, "method": {"name": "r²SCAN supercell at one k-point, searched from several starting structures in PBEsol, corrected for its size, and set against HSE06's band edges", "program": "VASP 6.6.1, with our DFT code for the band edges and the permittivity, and pydefect 0.10.1 for the correction"}, "notes": ["Charges from 0 to −2 were calculated, in a supercell of 64 atoms whose images lie 10.9 Å apart. There, at one mean-value k-point, away from Γ, VASP relaxed nine defect structures with PBEsol, and then, with r²SCAN, the best at each charge that the defect held. A relaxation stops, often at its first step in the second functional, once it is predicted to gain under 4 meV more in the first or 8 meV in the second, and that gain is counted. One that runs out of steps may have up to 50 meV left. The size correction (after Kumagai and Oba) uses a static permittivity of 12.6 to 15.2 by axis.", "Aligned by the mean electrostatic potential, HSE06's valence-band top lies 0.36 eV below r²SCAN's, and its conduction-band bottom 0.12 eV below r²SCAN's, whose gap is 3.33 eV with the supercell's settings. Unless it is said below, a deep level stays put while those edges move, so its depth changes by that edge's shift.", "The remaining notes are on the crystal's structure and ground state.", "The gap in r²SCAN is typically 20 to 30% too narrow, by our tests."], "caution": "Some of these results are doubtful; see the notes after them.", "values": {"host_band_gap_eV": 3.57, "stable_charges": [0, -2], "further_charges_may_be_stable": true, "transition_levels": [{"charges": "0/-2", "above_valence_band_eV": 2.3, "below_conduction_band_eV": 1.27}], "formation_energy_with_fermi_level_at_valence_band_top_eV": {"0": 2.06, "-1": 4.74, "-2": 6.66}, "formation_energy_with_fermi_level_in_mid_gap_eV": 2.06, "growth_for_these_energies": {"favours_the_defect": "most", "chemical_potentials_from_elements_at_0_K_eV": {"O": -3.03}, "in_equilibrium_with": ["the phases into which the crystal would decompose, in its place", "solid MgO from the Materials Project", "solid MgSe from the Materials Project", "solid MgSe₂ from the Materials Project"]}, "opposite_growth": {"chemical_potentials_from_elements_at_0_K_eV": {"O": -5.95}, "in_equilibrium_with": ["the phases into which the crystal would decompose, in its place", "elemental Mg", "solid MgO from the Materials Project"], "adds_to_formation_energy_eV": 2.91}}, "structure": {"origin_choice": 2, "cell": {"a": 3.684, "b": 4.047, "c": 8.092}, "sites": [["Mg", "2a", 0.25, 0.25, 0.1697], ["Mg", "2b", 0.25, 0.75, 0.4538], ["O", "2a", 0.25, 0.25, 0.4237], ["Se", "2a", 0.25, 0.25, 0.8339]], "relaxed_in": "r²SCAN", "starting_structure": "a calculated one from the Alexandria database"}, "ground_state": {"method": "r²SCAN", "program": "our DFT code", "energy_above_hull_meV_per_atom": 71, "magnetic_order": "none"}, "notes_on_the_results": {"notes": ["The level (0/−2) takes more than one electron at once (negative U), and there the charge −1 lies 0.38 eV higher.", "At a charge of −2, it has 4 Mg at 1.95 to 2.06 Å. At a charge of 0, it has 1 Se at 1.86 Å and 3 Mg at 2.02 to 2.08 Å.", "These energies put the crystal 71 meV per atom above its competing phases of other formulas, so it is taken as level with them, which narrows the chemical potentials' range or fixes them. From its element at 0 K, whatever else that would form, it costs 3.03 eV less.", "At a charge of −2 the defect can capture a hole from the valence-band top, which frees 1.92 eV. Its luminescence isn't settled, since with the atoms held the charge of −1 didn't stay on the defect, so these numbers are only for information. The atoms then move, by 7.1 amu^½ Å in mass-weighted distance, and give 1.49 eV to phonons, so the emission peaks at 0.43 eV. Of that relaxation, 0.20 eV is the correction for the cell's size, mostly for the ions' polarisation beyond it. The motion and its forces are only those within the cell. By the forces that set off that motion, the phonons' mean energy is 12 meV, and so the Huang–Rhys factor is 125. That makes the band 0.31 eV wide at half its height in the cold, and 0.66 eV at 300 K. The two states' parabolas cross 0.03 eV up, which is the classical barrier to capture without light. Any error in HSE06's gap passes into these energies. This capture is at the level (−1/−2), 1.92 eV above the valence-band top and 1.65 eV below the conduction-band bottom. That isn't among the levels above, since the state at a charge of −1 misses being stable by 0.38 eV where it comes nearest. In that state, with one unpaired electron and 84% of the atoms' spin on one O and one Se, it has 3 Mg at 1.98 to 2.01 Å and 1 Se at 2.23 Å, and one Se atom has moved 0.7 Å away from it.", "No run was made at a positive charge, since the search stops where PBEsol shows no level of the defect's own for more holes, so such a state isn't ruled out.", "O₂ is taken as no richer than at 1000 K and 1 bar, and all else is at 0 K. With the Fermi level less than 0.24 eV below the conduction-band bottom its energy is below zero, so it would form until it had pushed the Fermi level back. No growth is in equilibrium with so unstable a crystal. Its own atoms' chemical potentials are on average 0.07 eV higher than those that are used, and one element's may be many times that, which would shift the formation energies, but not the levels.", "Each charge's spin was chosen at a k-point that splits degenerate levels, and in PBEsol unless another came close there, so a higher one may be the true one. Only its likeliest places were calculated, so a lower one may have been missed. Only the nearest neighbours are listed, so longer bonds may be left out. HSE06 often makes so wide a gap too narrow, by a few tenths of an eV or, in the widest, by over 2 eV, so levels may lie further from one edge or both than is given, and one just inside the true gap may be missed. The edges' error also passes into the formation energies of charged states, and of those with a shallow or localised carrier."], "on_the_method": {"known_error": "This sort of defect wasn't checked systematically, but donors' levels deeper than 0.1 eV were 0.4 eV from measured ones on average, and anion vacancies' 0.6 eV; formation energies were 0.5 eV off for Schottky and Frenkel pairs, nearly all in halides, and a like calculation of neutral oxygen vacancies was 0.8 eV off."}}, "run_times": {"this_property": ["Our DFT code, r²SCAN single point (8 atoms, 72 k-points): 5 s on 4 vCPUs (Intel Xeon 6975P-C).", "Our DFT code, HSE06 single point with band energies (8 atoms, 75 k-points, bands at 3 k-points): 28 s on 16 vCPUs (Intel Xeon).", "Our DFT code, r²SCAN single point with band energies (8 atoms, 160 k-points, bands at 4 k-points): 5 s on 4 vCPUs (AMD EPYC 9R45).", "Our DFT code, r²SCAN DFPT Γ-point phonons, permittivity and Born charges with their ground state (8 atoms, 72 k-points, 500-point k-mesh for the density and further k-points of its own for the field's response): 26 s on 16 vCPUs (AMD EPYC).", "pydefect, finite-size charge corrections, 8 runs: 1 to 3 s each on 4 vCPUs (AMD EPYC), summing to 18 s.", "Its runs, timed or not, include those on the perfect crystal, and any on an element, but not those behind its hull of competing phases."]}}